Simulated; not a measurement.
{"material": "amorphous SiO₂/largely crystalline HfO₂ with an oxide layer of 75% Mo and 25% Sc", "family": "dipole layers between amorphous silica and largely crystalline hafnia", "design": {"dopant": "Sc", "codopant": "Mo", "share": 75}, "added_cations_1e14_per_cm2": {"Mo": 5.44, "Sc": 1.81}, "method": "Learned potentials made this structure. NEP89 quenched the two films, and PET-MAD relaxed them, and then, with every mass set to 25 u, melted the middle of the stack at 5000 K, held it at 3200 K for 4.5 ps, cooled it to 1400 K in 9 ps and then to 100 K, and relaxed it. r²SCAN at 500 eV (PAW, Γ point, dipole correction) then relaxed it for up to 12 steps, towards 0.12 eV/Å. Atoms tagged 0 stayed where the potentials put them, and those tagged 2 moved as one body. The undoped stacks' and crystalline oxides' values were calculated beforehand in the DFT code, with the same PAW files. A threshold shift is the vacuum step of a blank, which is the same stack with a layer of HfO₂, less this stack's.", "check_against_measurements": "This method missed its check: for six elements, differences between mean shifts were 0.32 V off, where 0.25 was allowed and predicting no change gives 0.44. That supports a large change's direction, and not its size. The other quantities are unchecked. No measured shift was compared for Mo. Measured with Sc alone, in other stacks: −0.05 V for a whole film of its oxide, with fixed charge taken out (Adachi et al., ECS Transactions 11(4), 157, 2007).", "limits": "There is no silicon channel, gate metal or fixed charge, and the layer was put at the interface by hand. The potentials have no explicit long-range electrostatics. PET-MAD's energies favour large dipoles more than r²SCAN's do, so it probably exaggerates differences between layers. The slab's free faces can set its gap. The melt's height is fixed by an assumed volume for each oxide, which the added thickness mostly repeats.", "note": "This is one small glass. Its step scatters from glass to glass by 0.6 to 1.2 V, depending on the layer, so only the mean of many is a prediction. A state's shares are as the DFT code divides it among the atoms, and another division would give other shares.", "zero_of_the_shifts": "The blank only adds HfO₂ to HfO₂, which should shift nothing, yet its vacuum step lies 0.26 ± 0.05 V from that of the stack with no layer, for an unknown cause. So the zero of these shifts is unsure by about that much, and those from the blank were mostly more negative than the measured ones. This layer's mean shift is negative from the blank and positive from the stack with no layer, so the calculation doesn't show which way it moves a threshold.", "threshold_shift_of_all_cells_V": {"mean": -0.142, "standard_error": 0.07, "cells": 127, "mean_from_the_stack_with_no_layer": 0.121}, "r2SCAN": {"vacuum_step_hafnia_less_silica_eV": -1.494, "slab_gap_eV": 2.449, "highest_filled_state_shares": {"O": 0.94, "Si": 0.0, "Hf": 0.05, "Mo": 0.0, "Sc": 0.0}, "lowest_empty_state_shares": {"O": 0.35, "Si": 0.0, "Hf": 0.05, "Mo": 0.6, "Sc": 0.01}, "threshold_shift_V": -0.43, "largest_force_left_eV_per_angstrom": 0.098, "dopants": {"Mo": {"effective_coordination_number": 4.31, "oxygen_bond_angstrom": 1.807, "share_of_its_oxygens_on_Si": 0.07, "share_of_its_oxygens_on_Hf": 0.68}, "Sc": {"effective_coordination_number": 5.27, "oxygen_bond_angstrom": 2.1, "share_of_its_oxygens_on_Si": 0.0, "share_of_its_oxygens_on_Hf": 0.67}}, "Si_O_Si_bridges": 47, "oxygens_on_one_Si": 2, "O_O_bonds": 0}, "structure_from_the_learned_potentials": {"cell_angstrom": [10.5, 10.5, 30.0], "elements": "O O O O O Si O Si O O O O Si O Si O Si O Si O O O O Si O Si Si Si O Si O O O Si O Si Si O Si Si O O Si O O Si O Si O O O O O O O Si Si O O O O Si O O O O O O Si O O Si O O O O Hf O Hf Hf Hf Hf O O O O O O O Hf O O O O O O Hf O Hf Hf O O O O O O Hf O O O O Hf O Hf O O O Hf O Hf O O O O Hf O O O O O Hf Hf Hf O O Hf Hf O O Hf O Hf Hf Hf O Mo O Mo O O Mo O O Mo O O O O O Mo O O O O Sc O Mo O O Sc O O O", "tags": "11101000101010011001111111101001000111111101001000110011101000000100001011211122222121222121112122121111212211212121222222112212221211111211211211111111111111111111111111111", "positions_angstrom": [[3.952, 1.987, 9.955], [2.294, 7.822, 9.786], [6.075, 5.455, 11.346], [7.817, 4.798, 7.838], [10.22, 4.73, 19.125], [1.522, 1.25, 6.087], [5.402, 3.393, 7.581], [4.64, 0.647, 6.218], [6.519, 10.265, 12.698], [2.52, 8.545, 5.267], [4.157, 4.742, 9.604], [1.077, 5.396, 6.568], [4.364, 0.573, 9.266], [9.558, 6.74, 7.799], [8.636, 4.002, 6.682], [8.373, 9.945, 10.881], [3.52, 7.551, 12.646], [3.071, 0.876, 5.973], [10.462, 2.067, 8.441], [3.972, 7.032, 14.104], [2.007, 8.123, 12.428], [7.666, 6.73, 9.7], [4.202, 0.976, 12.363], [9.954, 5.358, 11.262], [9.6, 0.841, 9.097], [1.221, 8.041, 11.002], [5.099, 10.215, 11.918], [1.106, 8.886, 5.984], [7.202, 0.116, 15.688], [4.436, 5.568, 5.586], [0.708, 10.421, 5.524], [0.672, 2.836, 9.673], [4.964, 9.688, 5.585], [10.241, 6.297, 6.38], [1.336, 2.779, 5.482], [7.72, 9.314, 12.202], [4.538, 5.035, 11.148], [0.108, 9.985, 15.431], [3.637, 2.25, 11.546], [9.797, 0.117, 10.549], [3.634, 6.251, 11.68], [9.553, 4.948, 9.748], [2.011, 4.146, 6.114], [0.392, 9.406, 10.676], [1.316, 8.785, 7.611], [4.153, 4.334, 8.066], [2.068, 2.323, 11.863], [5.995, 3.208, 6.057], [0.04, 7.7, 5.602], [4.352, 5.691, 7.207], [0.308, 6.72, 11.151], [8.922, 9.182, 13.281], [7.597, 3.036, 5.951], [9.241, 5.176, 5.712], [3.0, 10.218, 9.145], [0.614, 2.64, 11.279], [7.328, 6.439, 11.271], [9.753, 3.099, 7.423], [8.576, 5.732, 12.033], [5.626, 4.54, 5.192], [3.855, 8.33, 7.506], [4.02, 8.399, 5.876], [4.667, 7.1, 5.14], [5.421, 1.825, 5.453], [1.115, 1.322, 7.632], [5.362, 10.328, 10.307], [2.792, 3.655, 7.467], [5.012, 0.698, 7.803], [2.661, 8.774, 8.528], [3.067, 4.83, 5.072], [4.297, 3.661, 11.962], [8.626, 5.834, 8.768], [2.197, 0.266, 21.332], [9.364, 0.21, 21.104], [2.235, 1.989, 24.927], [5.822, 2.157, 14.287], [0.482, 9.351, 20.842], [9.227, 5.523, 21.237], [7.485, 8.387, 24.5], [2.234, 5.801, 23.404], [0.485, 8.388, 24.502], [0.485, 3.136, 24.502], [7.485, 6.914, 23.112], [7.492, 8.052, 18.954], [0.484, 9.638, 22.917], [7.493, 2.811, 19.034], [0.486, 1.665, 23.112], [5.736, 7.242, 24.926], [0.485, 4.388, 22.919], [7.447, 9.354, 20.869], [9.233, 9.681, 24.873], [2.006, 6.092, 18.333], [4.896, 3.528, 18.94], [8.429, 8.33, 16.12], [9.234, 1.989, 24.926], [9.137, 8.205, 20.922], [3.986, 8.387, 24.503], [7.484, 1.664, 23.112], [3.991, 9.59, 20.832], [5.734, 5.8, 23.404], [4.194, 0.198, 15.572], [5.928, 5.477, 21.253], [5.711, 8.245, 20.903], [1.809, 5.646, 21.146], [2.234, 7.24, 24.928], [9.187, 0.036, 17.91], [5.734, 0.551, 23.401], [9.235, 7.24, 24.927], [5.854, 2.803, 21.099], [2.334, 8.268, 21.204], [3.983, 4.386, 22.921], [9.078, 1.48, 19.286], [7.484, 9.638, 22.916], [5.753, 1.582, 19.215], [3.983, 9.637, 22.919], [5.677, 0.223, 21.275], [2.232, 9.682, 24.876], [2.234, 0.552, 23.402], [0.485, 6.915, 23.113], [9.235, 0.552, 23.401], [5.734, 1.991, 24.927], [5.734, 4.432, 24.878], [4.439, 8.793, 12.219], [7.367, 0.286, 19.474], [7.484, 3.136, 24.502], [3.985, 1.664, 23.113], [5.613, 10.303, 17.874], [3.984, 6.913, 23.116], [7.482, 4.388, 22.919], [2.232, 4.431, 24.879], [7.497, 4.064, 20.804], [9.235, 5.801, 23.403], [9.223, 6.693, 19.478], [9.102, 2.926, 21.108], [2.386, 8.186, 16.542], [1.304, 6.59, 16.436], [4.243, 3.976, 20.787], [9.234, 4.43, 24.875], [9.808, 2.672, 17.648], [7.529, 9.617, 17.513], [5.735, 9.682, 24.875], [0.363, 3.92, 20.859], [5.768, 6.738, 19.54], [3.985, 3.136, 24.503], [2.265, 1.992, 17.754], [4.615, 6.366, 15.78], [1.2, 10.319, 19.094], [2.073, 1.399, 19.316], [10.174, 1.34, 11.576], [9.96, 6.441, 17.485], [9.765, 4.384, 17.215], [0.211, 7.278, 14.791], [8.133, 4.51, 16.576], [5.721, 1.141, 15.618], [3.053, 5.53, 16.044], [0.434, 2.117, 19.865], [5.823, 2.279, 17.062], [7.423, 5.465, 19.199], [5.248, 6.011, 17.692], [2.378, 6.889, 19.852], [0.136, 4.057, 11.93], [2.453, 3.065, 20.538], [3.768, 8.225, 19.138], [5.265, 8.038, 16.222], [3.937, 9.279, 17.051], [0.592, 7.66, 19.595], [9.662, 8.714, 14.905], [7.068, 7.86, 11.964], [3.868, 0.748, 19.503], [6.293, 4.265, 17.52], [0.498, 4.578, 15.985], [3.96, 5.87, 20.039], [5.75, 5.125, 15.39]]}, "structure_after_r2SCAN": {"cell_angstrom": [10.5, 10.5, 30.0], "elements": "O O O O O Si O Si O O O O Si O Si O Si O Si O O O O Si O Si Si Si O Si O O O Si O Si Si O Si Si O O Si O O Si O Si O O O O O O O Si Si O O O O Si O O O O O O Si O O Si O O O O Hf O Hf Hf Hf Hf O O O O O O O Hf O O O O O O Hf O Hf Hf O O O O O O Hf O O O O Hf O Hf O O O Hf O Hf O O O O Hf O O O O O Hf Hf Hf O O Hf Hf O O Hf O Hf Hf Hf O Mo O Mo O O Mo O O Mo O O O O O Mo O O O O Sc O Mo O O Sc O O O", "tags": "11101000101010011001111111101001000111111101001000110011101000000100001011211122222121222121112122121111212211212121222222112212221211111211211211111111111111111111111111111", "positions_angstrom": [[3.952, 1.997, 9.929], [2.324, 7.824, 9.799], [6.071, 5.556, 11.293], [7.817, 4.798, 7.838], [9.808, 5.216, 19.63], [1.522, 1.25, 6.087], [5.402, 3.393, 7.581], [4.64, 0.647, 6.218], [6.439, 10.328, 12.697], [2.52, 8.545, 5.267], [4.125, 4.788, 9.611], [1.077, 5.396, 6.568], [4.349, 0.576, 9.255], [9.558, 6.74, 7.799], [8.636, 4.002, 6.682], [8.419, 10.012, 10.998], [3.492, 7.569, 12.727], [3.071, 0.876, 5.973], [10.462, 2.067, 8.441], [3.873, 7.264, 14.276], [1.984, 8.116, 12.448], [7.699, 6.781, 9.686], [4.135, 0.967, 12.336], [9.938, 5.372, 11.262], [9.612, 0.848, 9.13], [1.234, 8.033, 11.005], [5.044, 10.211, 11.898], [1.106, 8.886, 5.984], [6.638, 0.563, 16.083], [4.436, 5.568, 5.586], [0.708, 10.421, 5.524], [0.668, 2.854, 9.665], [4.964, 9.688, 5.585], [10.241, 6.297, 6.38], [1.336, 2.779, 5.482], [7.678, 9.399, 12.274], [4.553, 5.062, 11.158], [-0.486, 10.613, 15.747], [3.666, 2.283, 11.521], [9.84, 0.133, 10.582], [3.65, 6.203, 11.861], [9.534, 4.945, 9.755], [2.011, 4.146, 6.114], [0.403, 9.394, 10.675], [1.316, 8.785, 7.611], [4.153, 4.334, 8.066], [2.115, 2.472, 11.84], [5.995, 3.208, 6.057], [0.04, 7.7, 5.602], [4.352, 5.691, 7.207], [0.327, 6.708, 11.132], [8.706, 9.359, 13.517], [7.597, 3.036, 5.951], [9.241, 5.176, 5.712], [2.981, 10.228, 9.133], [0.639, 2.682, 11.274], [7.342, 6.516, 11.256], [9.753, 3.099, 7.423], [8.567, 5.778, 12.022], [5.626, 4.54, 5.192], [3.855, 8.33, 7.506], [4.02, 8.399, 5.876], [4.667, 7.1, 5.14], [5.421, 1.825, 5.453], [1.115, 1.322, 7.632], [5.333, 10.314, 10.296], [2.792, 3.655, 7.467], [5.012, 0.698, 7.803], [2.661, 8.774, 8.528], [3.067, 4.83, 5.072], [4.43, 3.643, 11.919], [8.626, 5.834, 8.768], [1.785, 0.725, 21.848], [8.934, 0.667, 21.59], [1.82, 2.408, 25.453], [5.188, 2.513, 14.68], [0.042, 9.789, 21.376], [8.828, 5.968, 21.757], [7.07, 8.806, 25.026], [1.818, 6.22, 23.93], [0.069, 8.807, 25.028], [0.07, 3.556, 25.028], [7.07, 7.333, 23.638], [7.062, 8.578, 19.419], [0.069, 10.058, 23.443], [7.087, 3.33, 19.478], [0.07, 2.084, 23.638], [5.32, 7.661, 25.452], [0.07, 4.808, 23.445], [7.012, 9.879, 21.357], [8.817, 10.1, 25.399], [1.64, 6.598, 18.846], [4.487, 4.09, 19.405], [7.951, 8.851, 16.481], [8.818, 2.408, 25.452], [8.684, 8.676, 21.432], [3.57, 8.806, 25.029], [7.068, 2.083, 23.638], [3.621, 10.05, 21.364], [5.319, 6.22, 23.93], [3.627, 0.694, 16.108], [5.502, 5.907, 21.777], [5.312, 8.701, 21.384], [1.428, 6.074, 21.677], [1.819, 7.659, 25.454], [8.695, 0.535, 18.344], [5.318, 0.97, 23.927], [8.819, 7.659, 25.453], [5.423, 3.237, 21.531], [1.936, 8.731, 21.731], [3.567, 4.806, 23.447], [8.649, 1.977, 19.748], [7.069, 10.057, 23.442], [5.316, 2.128, 19.546], [3.567, 10.056, 23.444], [5.292, 0.624, 21.871], [1.817, 10.101, 25.402], [1.818, 0.971, 23.928], [0.07, 7.334, 23.639], [8.819, 0.971, 23.927], [5.319, 2.41, 25.452], [5.318, 4.852, 25.404], [4.422, 8.772, 12.211], [6.895, 0.831, 19.966], [7.069, 3.555, 25.028], [3.569, 2.084, 23.639], [5.164, 10.829, 18.294], [3.569, 7.332, 23.642], [7.067, 4.807, 23.445], [1.816, 4.85, 25.405], [7.065, 4.518, 21.307], [8.82, 6.22, 23.929], [8.788, 7.177, 20.0], [8.67, 3.382, 21.598], [1.708, 8.926, 17.261], [0.834, 7.232, 17.039], [3.834, 4.443, 21.287], [8.819, 4.849, 25.401], [9.423, 3.143, 18.098], [7.078, 10.091, 17.936], [5.32, 10.101, 25.401], [-0.06, 4.387, 21.376], [5.357, 7.207, 20.015], [3.569, 3.555, 25.029], [1.942, 2.347, 18.34], [4.258, 6.859, 16.098], [0.726, 10.777, 19.654], [1.658, 1.828, 19.919], [10.272, 1.34, 11.599], [9.52, 7.01, 18.033], [9.393, 4.867, 17.745], [-0.124, 7.872, 15.323], [7.774, 5.06, 17.097], [5.17, 1.599, 16.089], [2.632, 6.289, 16.445], [0.008, 2.615, 20.337], [5.386, 2.816, 17.482], [7.014, 5.965, 19.729], [4.892, 6.591, 18.13], [1.987, 7.359, 20.4], [0.095, 4.065, 11.937], [2.041, 3.504, 21.083], [3.358, 8.719, 19.655], [4.697, 8.557, 16.568], [3.422, 9.781, 17.59], [0.18, 8.079, 20.191], [9.219, 9.222, 15.282], [7.101, 7.928, 11.972], [3.504, 1.233, 20.09], [5.89, 4.821, 17.958], [0.142, 5.163, 16.559], [3.563, 6.348, 20.557], [5.338, 5.495, 15.937]]}, "run_times": ["melt and quench of 2 cells with the learned potential PET-MAD, 64 runs (173 atoms): 3,276 to 6,754 s each on 4 vCPUs (AMD EPYC).", "r²SCAN relaxation, 128 runs (173 atoms): 110 to 1,056 s each on 16 vCPUs (AMD EPYC, Intel Xeon).", "HSE06 single point, 4 runs (173 atoms): 512 to 878 s each on 16 vCPUs (AMD EPYC, Intel Xeon)."]}